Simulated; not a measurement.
{"formula": "LiAsSe2", "space_group": "Cc", "property": "relaxed structure and formation energy", "method": {"name": "r²SCAN", "program": "dft", "known_error": "On compounds other than oxides and halides in our tests, it missed measured formation enthalpies by 0.06 eV per atom and volumes by 1.6% on average. Its competing phases and elements may have used one too. Put on one zero, their energies agreed within 0.13 meV per atom in nine of ten, but about one magnetic run in fifty ended in another state."}, "notes": ["A learned potential took the relaxation's first steps, and DFT finished it. No distortion of lower symmetry was looked for, except any that an order of spins or orbitals brings, so the crystal may be unstable against one.", "The hull is built from a list of measured and predicted phases of these elements, in the same method. Most of those were relaxed by a learned potential and then loosely by DFT, which in a few left the potential's cell as it was.", "A label such as Se1 counts that element's sites, in the structure's order."], "values": {"formation_energy_eV_per_atom": -0.638, "energy_above_hull_meV_per_atom": 0, "cohesive_energy_eV_per_atom": 3.01, "band_gap_eV": 0.92, "gap_is_direct": false, "least_direct_gap_eV": 1.04, "density_g_per_cm3": 4.37, "volume_Å3_per_atom": 22.76, "magnetic_order": "none", "dimensions_of_bonding": 3, "is_polar": true, "nearest_neighbours_Å": {"As–Se": 2.33, "Li–Se": 2.79}, "neighbours": {"Li": "6 Se at 2.79 to 3.00 Å [LiSe₆ octahedron, angles 80 to 95°]", "As": "3 Se (1 at 2.33, 1 at 2.47 and 1 at 2.49 Å) [AsSe₃ trigonal pyramid]", "Se1": "1 As at 2.33 Å and 4 Li (2 at 2.79, 1 at 2.83 and 1 at 2.87 Å)", "Se2": "2 As at 2.47 and 2.49 Å (97° apart) and 2 Li at 2.80 and 3.00 Å"}, "shortest_distances_of_other_pairs_Å": {"Li–Li": 3.84}, "lowest_mixture_of_other_formulas": [{"formula": "As2Se3", "space_group": "P2_1/c", "share_of_atoms": 0.625, "formation_energy_eV_per_atom": -0.141, "structure_is_from": "the Materials Project"}, {"formula": "Li2Se", "space_group": "Fm-3m", "share_of_atoms": 0.375, "formation_energy_eV_per_atom": -1.429, "structure_is_from": "the Materials Project"}], "energy_above_that_mixture_meV_per_atom": -14}, "measured": ["Measured at 100 K: a = 12.287 Å, b = 5.542 Å, c = 5.553 Å and β = 113.12° (Bera et al., Journal of the American Chemical Society, 2010; COD 4102046). The relaxed volume is 4.7% larger. In the measured cell, the relaxed fractional coordinates put every atom within 0.06 Å of its measured place.", "The measured optical gap is 1.06 eV, at an unstated temperature, taken here to be of the form with space group Cc (Oxley et al., Journal of the American Chemical Society, 2022).", "Measured: band gap 1.11 eV (powder).", "Measured: volume 21.74 Å³/atom (100 K, diffraction)."], "structure": {"cell": {"a": 12.48, "b": 5.612, "c": 5.637, "beta": 112.72}, "sites": [["Li", "4a", 0, 0.2323, 0], ["As", "4a", 0.2155, 0.283, 0.6711], ["Se", "4a", 0.0136, 0.2634, 0.5193], ["Se", "4a", 0.2574, 0.2869, 0.2768]], "relaxed_in": "r²SCAN", "before_relaxation": {"source": "a measured one from the Crystallography Open Database", "space_group": "Cc", "cell": {"a": 12.287, "b": 5.542, "c": 5.553, "beta": 113.12}, "sites": [["Li", "4a", 0, 0.241, 0], ["As", "4a", 0.2155, 0.2826, 0.6655], ["Se", "4a", 0.0101, 0.2636, 0.5082], ["Se", "4a", 0.2559, 0.2837, 0.265]]}}, "notes_on_the_results": {"notes": ["Through its 6 Se, Li shares edges with 4 Li and 2 As, and corners with 6 Li (Li–Se–Li 170 to 173°) and 4 As. Through its 3 Se, As shares edges with 2 Li, and corners with 4 Li and 2 As (As–Se–As 97°).", "The formation energy is relative to bcc Li, black As (not its usual form) and trigonal Se.", "Learned potentials relaxed some other structures of this formula and put them higher, and DFT didn't calculate them, so one may still be lower. Of those with another symmetry than this one, the nearest are in space groups P2_1/m, I4_1/amd and P4/mmm, and are estimated to lie about 20, 75 and 140 meV per atom higher.", "The relaxed crystal is itself among the listed phases, one from the Materials Project, and the Materials Project or the COD lists a sample in its space group.", "No moments survive from a start with parallel spins.", "The band gap is indirect, from a point near k = (0.39, 0.55, −0.37) to a point near k = (0.07, 0.52, −0.02). The least direct gap lies at a point near k = (0.07, 0.52, −0.02). Here k is in the reciprocal axes of the conventional cell.", "At its size, the gap in r²SCAN is typically 20 to 40% too narrow, by our tests, and can be under half the real one."]}, "run_times": {"relaxation_and_ground_state": ["r²SCAN single point, 2 runs (8 atoms): 10 s (48 k-points, spin-polarised) and 20 s (245 k-points) on 4 vCPUs.", "r²SCAN relaxation (8 atoms, 120 k-points, 6 steps): 28 s on 4 vCPUs (Intel Xeon 6975P-C).", "r²SCAN single point with band energies, 3 runs (8 atoms, 48 k-points): from 6 s (bands at 17 k-points) to 36 s (bands at 118 k-points) on 4 vCPUs, summing to 58 s.", "Together these used 7.7 vCPU-minutes."]}}